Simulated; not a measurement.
{"formula": "VRh2Pt6", "space_group": "C2/m", "property": "magnetic ordering temperature, exchange couplings and magnons", "method": {"name": "r²SCAN linear response, with a classical Monte Carlo", "program": "The DFT code and UppASD 6.0.2"}, "notes": ["The spins are turned slightly, with all the electrons free to relax, and the energy is mapped on E = −Σ J e·e over pairs of unit vectors, so a positive J favours parallel spins.", "The Curie–Weiss temperature is much rougher than an ordering temperature, and can have the wrong sign where couplings compete.", "A coupling's neighbours are the number of such pairs that an atom of its first site has, on average.", "An element's sites are numbered as they come in the structure.", "The values leave out spin–orbit coupling."], "caution": "Some of these results are doubtful; see the notes after them.", "values": {"curie_temperature_K": 166, "mean_field_temperature_K": 183, "curie_weiss_temperature_K": 183, "model_keeps_the_order": true, "magnon_bandwidth_meV": 135, "spin_wave_stiffness_meV_Å2": 835, "exchange_stiffness_pJ_per_m": 3.2, "mean_spins_by_hirshfeld_partitioning_μB": {"V": 0.84}, "chief_couplings": [{"pair": "V–V", "distance_Å": 3.86, "neighbours": 2, "J_meV": 3.75}, {"pair": "V–V", "distance_Å": 4.78, "neighbours": 4, "J_meV": 1.66}, {"pair": "V–V", "distance_Å": 7.25, "neighbours": 4, "J_meV": 1.72}, {"pair": "V–V", "distance_Å": 8.25, "neighbours": 4, "J_meV": 0.69}, {"pair": "V–V", "distance_Å": 8.74, "neighbours": 2, "J_meV": 0.74}, {"pair": "V–V", "distance_Å": 9.55, "neighbours": 4, "J_meV": 0.59}, {"pair": "V–V", "distance_Å": 9.89, "neighbours": 4, "J_meV": 1.18}]}, "structure": {"cell": {"a": 8.742, "b": 3.856, "c": 8.274, "beta": 108.66}, "sites": [["V", "2a", 0, 0, 0], ["Rh", "4i", 0.3435, 0, 0.787], ["Pt", "4i", 0.0049, 0, 0.6784], ["Pt", "4i", 0.3313, 0, 0.1059], ["Pt", "4i", 0.334, 0, 0.4476]], "relaxed_in": "r²SCAN", "starting_structure": "a calculated one from the Alexandria database"}, "ground_state": {"method": "r²SCAN", "program": "dft", "energy_above_hull_meV_per_atom": 41, "magnetic_order": "ferrimagnetic"}, "notes_on_the_results": {"notes": ["In this calculation it is a metal. The moments on Rh (0.57 μB), Pt1 (0.17 μB), Pt2 (0.18 μB) and Pt3 (0.13 μB) count as induced, and not as spins. Induced moments are by Hirshfeld's partitioning. The spins of V are given the atoms' own moments, by Hirshfeld's partitioning, since the DFT code's figure for the moment that turns with each is much smaller, or of the other sign. The magnons depend on that choice, and are rough.", "All of one atom's couplings add up to: V +47.2 meV. The model fades them out between 12 and 24 Å, and each sum is of the faded ones, though the chief couplings are given whole. Couplings that aren't listed change these sums markedly.", "In the model this order is stable against every small turn, so no spiral, canting or other order lies lower.", "Moments this small change their size as they turn, which the model leaves out, so the temperatures may be wrong by a factor of two or more.", "The magnons are from linear spin-wave theory without anisotropy. Their stiffness is the geometric mean of three principal values that run from 510 to 1200 meV Å². The stiffness is for the crystal's own net moment, which is 1.48 times the sum of the model's spins. The higher magnons would be broadened by the electrons' spin flips. The model holds these small moments at a fixed size, so its magnons may be far off.", "The response is on a k-mesh of 675 points, with a smearing of 0.1 eV.", "A metal's distant couplings converge slowly. In our test on 142 metals of up to 16 atoms, by the force theorem, a k-mesh 1.5 times as fine, with the couplings faded out by 36 Å, changed the mean-field temperature by a median 1%. It changed those stiffnesses and magnon speeds that we would give as values by a median 3%, and one in ten by over 14%, and it reversed the order's stability against small turns in 9 of the metals.", "The remaining notes are on the crystal's structure and ground state.", "DFT often gives a metal weak moments that the real one lacks, so this one's may not be real."]}, "run_times": {"this_property": ["r²SCAN single point (9 atoms, 120 k-points, spin-polarised, light settings): 20 s on 4 vCPUs (Intel Xeon).", "r²SCAN single point with exchange couplings (9 atoms, 675 k-points, spin-polarised): 5.4 min on 16 vCPUs (Intel Xeon).", "UppASD, classical Heisenberg Monte Carlo temperature scan with the model's ground state and spin waves (1 spin and 214 couplings per cell, supercells of some thousands of spins): 3.7 min on 2 vCPUs (AMD EPYC).", "Together these used 96 vCPU-minutes."]}}